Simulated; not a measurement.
{"title": "Next cycle's ligand exchange, on α-cristobalite SiO₂(101) with 4.9 single silanols per nm²: first ZnMe₂ binds at O–H and loses Me as CH₄; then H₂O replaces the grafted group's Me with OH, releasing CH₄; and in this step SiH(NMe₂)₃ binds at the grafted group's O–H and loses NMe₂ as HNMe₂", "sort": "next cycle's ligand exchange", "process": "Steps of this sort occur in a precursor's half-cycle of atomic layer deposition. These molecules and this surface are one of many combinations that were calculated for comparison, and need not be a working process.", "equation": "Zn–O–H* + SiH(NMe₂)₃ → Zn–O–SiH(NMe₂)₂* + HNMe₂", "notation": "A star marks what is bound to the surface. The atoms before a grafted atom count the surface's hydrogens that its ligands have taken, and it may be bonded to more. Me is methyl and NMe₂ is dimethylamido.", "surface": "α-cristobalite SiO₂(101) with 4.9 single silanols per nm², carrying the product of O–H* + ZnMe₂ → O–ZnMe* + CH₄, and then of O–ZnMe* + H₂O → O–Zn(OH)* + CH₄. As first prepared, its Zn atom was bonded to one O and one OH of the face's own", "molecules": ["ZnMe₂, dimethylzinc", "H₂O, water", "SiH(NMe₂)₃, tris(dimethylamino)silane (3DMAS)", "HNMe₂, dimethylamine"], "series": [{"series": "on α-cristobalite SiO₂(101) with 4.9 single silanols per nm²: first ZnMe₂ binds at O–H and loses Me as CH₄; then H₂O replaces the grafted group's Me with OH, releasing CH₄; and in this step a precursor of Si binds at the grafted group's O–H and loses NMe₂ as HNMe₂", "what_changes": "the rest of the precursor", "here": "SiH(NMe₂)₃"}, {"series": "on α-cristobalite SiO₂(101) with 4.9 single silanols per nm², at a grafted M–OH: SiH(NMe₂)₃ binds at O–H and loses NMe₂ as HNMe₂", "what_changes": "the hydroxide or amide that is grafted beneath", "here": "Zn(OH)"}], "method": {"slab": "The slab was cut from the bulk crystal, with two sheets of tetrahedra. Its lowest layers are held at the bulk's places, and their cut bonds are capped with H. Its top was annealed with the learned potential PET-MAD-S 1.6, and r²SCAN+rVV10 then chose among several forms. The cell has r²SCAN+rVV10's own lattice constants. For this record DFT relaxed all but the 40 held atoms of the slab's 114 (ZnSi₃₂H₁₆O₆₅), in a periodic cell of 12.86 by 12.86 Å at 99° (1.63 nm²) that is 27.5 Å high. Any DFT that went into making the slab beforehand, as for its lattice constants, was done in our DFT code, another plane-wave PAW code.", "dft": "Plane-wave PAW DFT in VASP 6.6.1, with a cutoff of 500 eV, the Γ point alone, Gaussian smearing of 0.01 eV and a dipole correction. Each gas is one molecule in a box, at the same cutoff. The PAW datasets are VASP's C_GW_new, H_GW, N_GW_new, O_GW_new, Si and Zn_GW, whose projectors are applied in real space on slabs. Structures were converged on r²SCAN+rVV10's own forces, to 0.03 eV/Å unless a doubt says otherwise, by our optimiser, in which a learned potential only chooses the next point. Each energy is then a single point from a fresh start, with its total moment held at a whole number. Where a closed shell on a slab had orbitals that polarise easily, or a narrow gap, a start with opposed moments was tried too, and a triplet if that won, if the gap was narrow or, in r²SCAN+rVV10, if one atom had filled and empty levels close together. A molecule with a small gap was tried at other total moments. Other methods began from r²SCAN+rVV10's moments, and on a slab kept an open shell's total. The lowest state is given, and that search can miss a lower one. The values in HSE06-D3(BJ), rev-vdW-DF2 and RPBE are such single points on r²SCAN+rVV10's structures, and not those methods' own minima or saddles. RPBE has no dispersion term, so can put a state that dispersion binds, as it does a large adsorbed molecule, far too high. Short launches in RPBE start each run, seed its spins, and print the charges of r²SCAN+rVV10's orbitals, which they then hold still. Their energies and forces, of which VASP can warn, aren't used.", "search": "Paths were searched with the potential PET-MAD (PET-MAD-S 1.6, learned from r²SCAN without spin), with D3(BJ) added. From 6 choices of reacting atoms it relaxed 224 poses with the bonds half made, tried to climb from 37 of them to saddles, and drove the bonds from 20 other starts, and found 31 paths, repeats included. The choices were of these sorts: at an OH bonded to one Zn, with that group's own hydrogen; at an OH bonded to one Zn, whose proton is passed on by an OH bonded to one Si and one Zn; at an OH bonded to one Zn, whose proton is passed on by an OH bonded to one Si. A second learned potential made 177 further searches for saddles and relaxed 200 poses of the adsorbed gas. The path that is given began as the second potential's proposal. 6 of the lowest paths were then tried in DFT. The record gives one that runs downhill from the gas if there is one, and otherwise the lowest, preferring those without side reactions. Each saddle has a negative curvature in DFT, and was followed down on both sides. A lower path, or another reaction altogether, may exist. Any barrier between the gas and the path's start wasn't searched for in DFT.", "clusters": "A value “on a cluster” is the slab's in HSE06-D3(BJ), plus the named method's less HSE06-D3(BJ)'s on C6H29N3O4Si3Zn, which is cut from each structure around the reacting atoms, with H on its 7 cut bonds. A gas is its own cluster. Those runs are PySCF's, all-electron and scalar-relativistic (X2C), with density fitting and no counterpoise correction. The functionals are in x2c-TZVPPall with added diffuse functions, and the VV10 and rVV10 terms are evaluated on densities that were converged without them. Whatever the cluster leaves out, such as most of a molecule's binding by dispersion, stays the hybrid's. As a test of the cut, the change from r²SCAN+rVV10 to HSE06-D3(BJ) in the barrier differs by 0.02 eV between cluster and slab, or 5% of that value. In six other cases, ωB97M-V's values on a cluster lay a mean 0.07 eV (6%) from its values on the whole slab in our DFT code, mostly binding more, and 0.19 eV (25%) for one adsorption.", "zero_point_terms": "They are harmonic, from the vibrations of 16 atoms at and around the reacting bonds, with all the others held. Each is for r²SCAN+rVV10's own states, and needn't suit a method whose value is between others. None is given for a value whose free molecule isn't wholly among those atoms. DFT's are from central differences of 0.03 Å, which soften the turning of an X–H, so that a free H₂'s or HF's reads up to about 200i cm⁻¹. "}, "known_errors": ["This sort of step missed our check against measurements. Against 4 measured apparent activation energies, of silanes with silica's OH and of water with Al–CH₃, with zero-point terms added, r²SCAN+rVV10 was off by 0.27 eV on average (31% of their mean size), and too low in 2. On the same structures the error was 0.26 eV (30%) in HSE06-D3(BJ), 0.28 eV (33%) in rev-vdW-DF2, 0.48 eV (56%) in RPBE. Of 5 differences over 0.3 eV between those cases, r²SCAN+rVV10 had the right sign in 3, and was off by 0.45 eV (55%) on average. One reference was measured in supercritical CO₂, and one is our slope through two measured rates. No barrier of a metal precursor, or on a nitride, was checked. As a rough test of energies, one molecule's ligand exchanges in r²SCAN+rVV10 released this share of a whole cycle's measured heat, which includes the film's condensation: 72% for Al₂O₃. These checks, and any counts of repeated searches, are from calculations in our DFT code, another code. On our DFT code's structures for 81 cases, VASP's barriers and energies differed from that code's by a mean 0.016 eV in r²SCAN+rVV10 (1.4% of their mean size), by 0.009 eV or less in HSE06-D3(BJ) and RPBE (under 1%), and by 0.031 eV in rev-vdW-DF2 (3%). In the 38 quickest of 64 cases that were repeated whole, r²SCAN+rVV10's values differed by a median 0.013 eV (1%). But three of those searches ended with another path or site, and had values up to fourfold, or 1.5 eV, apart.", "In 97 random steps of this kind, searched with one potential, a second search with twice the tries found a path more than 0.1 eV lower, or one with no barrier, in 16, where barriers averaged 0.9 eV. Three slower ones hadn't ended, and neither search can find a mechanism that wasn't among its routes.", "In our DFT code, a finer k-mesh moved barriers and reaction energies by under 0.01 eV on average (under 1%), and by 0.17 eV at most.", "Energies are electronic ones, extrapolated to no smearing, with no zero-point, thermal or entropy terms and no spin–orbit coupling. They hold for this slab and coverage, and the slab's size wasn't varied for this case."], "doubts": ["Some of these results are doubtful; see the notes after them."], "reacting_bonds": {"site_and_mechanism": "at an OH bonded to one Zn, with that group's own hydrogen", "bonds_to_form": ["H114–N118", "Si115–O113"], "bonds_to_break": ["O113–H114"], "bonds_free_to_break_or_stay": ["Si115–N118"]}, "outcome": "One saddle was found on the path.", "values": [{"quantity": "barrier", "definition": "The energy of the saddle less that of the adsorbed complex. The path itself starts 0.11 eV above the latter, and no barrier between those two was calculated.", "eV": {"r²SCAN+rVV10": 0.4, "HSE06-D3(BJ)": 0.41, "rev-vdW-DF2": 0.36, "RPBE": 0.27, "ωB97M-V on a cluster": 0.27}}, {"quantity": "saddle's energy from the gas"}, {"quantity": "reverse barrier", "definition": "The energy of the saddle less that of the path's end.", "eV": {"r²SCAN+rVV10": 0.06, "HSE06-D3(BJ)": 0.06, "rev-vdW-DF2": 0.04, "RPBE": 0.01, "ωB97M-V on a cluster": 0.03}}, {"quantity": "largest rise", "definition": "Each method's own largest rise from one state to a later one, between the reactants and the products, among the states that it calculated. In r²SCAN+rVV10 it's from the adsorbed complex to the saddle.", "eV": {"r²SCAN+rVV10": 0.4, "HSE06-D3(BJ)": 0.41, "rev-vdW-DF2": 0.36, "RPBE": 0.44, "ωB97M-V on a cluster": 0.29}}, {"quantity": "adsorption energy"}, {"quantity": "reaction energy"}, {"quantity": "reaction energy to the lowest product found"}, {"quantity": "reaction energy before anything leaves"}, {"quantity": "desorption energy of what leaves", "definition": "The energy of the products apart less that of the path's end. It includes the surface's relaxation afterwards, and no barrier to it was searched for.", "eV": {"r²SCAN+rVV10": 0.04, "HSE06-D3(BJ)": -0.05, "rev-vdW-DF2": 0.01, "RPBE": -1.0, "ωB97M-V on a cluster": 0.05}}], "notes": ["No rate is given, since the barrier or the vibrations that were calculated don't support one.", "HSE06-D3(BJ)'s exact exchange is on VASP's coarser grid (PRECFOCK = Fast). "], "states": {"about": "All of these are r²SCAN+rVV10's, unless a key names another method. An atom's number is its place in the cell, and a bonded neighbour is any atom within about 1.3 times the sum of the covalent radii, which at a saddle can be a mere contact. Energies count from the surface before the step, with any arriving gas far away. An imaginary wavenumber is from DFT's curvature along a direction that the optimiser's model gave, so its size is roughly a lower limit. Stiff vibrations are the harmonic ones above 1300 cm⁻¹, of the atoms around the reacting bonds alone. A slab's gap and edges are those of the whole thin slab at its k-points, surface states and underside included, so they aren't the material's own. Where a molecule has no bound empty level, its LUMO is a state of its box. The dipole is the whole cell's, and is positive where its positive end is on top. Bader's charges are from VASP's smooth valence density, in basins that critic2 found, and in tests lay up to 0.23 e from those of our DFT code (about 6% of Si's, and 10% of H's). ", "in_order": [{"state": "the surface before the step", "is": "a minimum", "lengths_Å": {"O113–H114": 0.99}, "stiff_vibrations_per_cm": [1359, 3240], "bonded_neighbours_Å": {"O113": "H109 0.96, H114 0.99, Zn112 2.03", "H114": "O113 0.99"}, "bader_charges_e": {"O113": -1.32, "H114": 0.71}, "gap_eV": {"r²SCAN+rVV10": 5.69, "HSE06-D3(BJ)": 6.75}, "band_edges_from_the_vacuum_eV": {"r²SCAN+rVV10": {"highest_filled": -7.33, "lowest_empty": -1.65}, "HSE06-D3(BJ)": {"highest_filled": -8.25, "lowest_empty": -1.5}}, "dipole_e_Å": 0.18}, {"state": "the arriving gas", "is": "a molecule of SiC₆H₁₉N₃", "lengths_Å": {"Si115–N118": 1.71}, "bonded_neighbours_Å": {"Si115": "H116 1.49, N118 1.71, N136 1.72, N127 1.72", "N118": "C119 1.45, C117 1.45, Si115 1.71"}, "bader_charges_e": {"Si115": 2.98, "N118": -1.55}, "homo_lumo_gap_eV": {"r²SCAN+rVV10": 4.68, "HSE06-D3(BJ)": 5.06}}, {"state": "the adsorbed complex", "is": "a minimum off the path, the lowest that was found with the gas whole, which may lie at another site", "energy_eV": -1.07, "lengths_Å": {"Si115–N118": 1.77, "N127–Zn112": 2.17, "N118–H108": 1.6}, "bonded_neighbours_Å": {"H108": "O104 1.03", "Zn112": "O98 1.86, O113 1.88, O104 2.08, N127 2.17", "Si115": "H116 1.47, N136 1.70, N127 1.76, N118 1.77", "N118": "C119 1.47, C117 1.48, Si115 1.77", "N127": "C128 1.48, C126 1.48, Si115 1.76, Zn112 2.17"}, "bader_charges_e": {"H108": 0.66, "Zn112": 1.3, "Si115": 2.95, "N118": -1.5, "N127": -1.52, "sum over the atoms from the gas": 0.21}, "gap_eV": {"r²SCAN+rVV10": 4.93, "HSE06-D3(BJ)": 5.55}, "dipole_e_Å": 1.1, "other_bonds_since_the_reactants": "O104–Zn112, O105–H109 and Zn112–N127 formed, and O105–Zn112 and H109–O113 parted"}, {"state": "the path's start", "is": "a minimum", "energy_eV": -0.96, "lengths_Å": {"H114–N118": 1.53, "Si115–O113": 3.78, "O113–H114": 1.06, "Si115–N118": 1.77}}, {"state": "the saddle", "is": "a saddle", "energy_eV": -0.67, "lengths_Å": {"H114–N118": 1.03, "Si115–O113": 2.4, "O113–H114": 2.12, "Si115–N118": 1.88}, "angles_deg": {"O113–H114–N118": 109, "Si115–N118–H114": 107, "H114–O113–Si115": 64, "N118–Si115–O113": 75}, "bonded_neighbours_Å": {"O113": "H109 0.96, Zn112 1.89", "H114": "N118 1.03", "Si115": "H116 1.47, N127 1.71, N136 1.72, N118 1.88", "N118": "H114 1.03, C119 1.48, C117 1.49, Si115 1.88"}, "bader_charges_e": {"O113": -1.31, "H114": 0.52, "Si115": 2.93, "N118": -1.41}, "gap_eV": {"r²SCAN+rVV10": 4.47, "HSE06-D3(BJ)": 5.25}, "dipole_e_Å": 0.87}, {"state": "the path's end", "is": "a minimum", "energy_eV": -0.73, "lengths_Å": {"H114–N118": 1.03, "Si115–O113": 1.97, "O113–H114": 2.26, "Si115–N118": 1.92}, "bonded_neighbours_Å": {"O113": "H109 0.96, Zn112 1.92, Si115 1.97", "H114": "N118 1.03", "Si115": "H116 1.48, N127 1.73, N136 1.76, N118 1.92, O113 1.97", "N118": "H114 1.03, C119 1.48, C117 1.49, Si115 1.92"}, "bader_charges_e": {"O113": -1.38, "H114": 0.51, "Si115": 2.97, "N118": -1.39}, "gap_eV": {"r²SCAN+rVV10": 3.79, "HSE06-D3(BJ)": 4.62}, "dipole_e_Å": 0.49}, {"state": "the surface after the step", "is": "a minimum", "lengths_Å": {"Si115–O113": 1.68}, "stiff_vibrations_per_cm": [2213], "bonded_neighbours_Å": {"O113": "H109 0.99, Si115 1.68, Zn112 1.99", "Si115": "H116 1.48, O113 1.68, N136 1.69, N127 1.70"}, "bader_charges_e": {"O113": -1.46, "Si115": 3.0}, "gap_eV": {"r²SCAN+rVV10": 4.26, "HSE06-D3(BJ)": 5.15}, "band_edges_from_the_vacuum_eV": {"r²SCAN+rVV10": {"highest_filled": -5.46, "lowest_empty": -1.2}, "HSE06-D3(BJ)": {"highest_filled": -6.15, "lowest_empty": -1.01}}, "dipole_e_Å": 0.5}, {"state": "the leaving gas", "is": "a molecule of C₂H₇N", "lengths_Å": {"H114–N118": 1.01}, "bonded_neighbours_Å": {"H114": "N118 1.01", "N118": "H114 1.01, C117 1.45, C119 1.45"}, "bader_charges_e": {"H114": 0.4, "N118": -1.14}, "homo_lumo_gap_eV": {"r²SCAN+rVV10": 5.13, "HSE06-D3(BJ)": 5.61}}]}, "structures": {"about": "Positions in Å of the reacting groups and the atoms that hold them, with the vacuum along +z. The slab is periodic in its plane, so two bonded atoms may be printed a cell apart. The minima and saddles are r²SCAN+rVV10's.", "the path's start": "H109 3.78 12.19 15.48; Zn112 1.73 12.97 14.51; O113 3.12 12.80 15.87; H114 3.65 13.66 16.17; Si115 3.96 16.05 17.62; H116 2.56 16.30 17.18; C117 4.47 15.51 15.10; N118 4.55 14.88 16.43; C119 5.89 14.31 16.63; H120 5.23 16.29 14.98; H121 3.48 15.94 14.94; H122 4.64 14.76 14.31; H123 5.97 13.88 17.63; H124 6.67 15.07 16.52; H125 6.08 13.53 15.89; C126 3.88 13.92 19.40; N127 4.18 15.32 19.15; C128 4.21 16.10 20.38; H129 3.79 13.37 18.46; H130 2.92 13.81 19.94; H131 4.66 13.45 20.00; H132 3.26 16.03 20.93; H133 4.40 17.15 20.15; H134 5.01 15.74 21.04; C135 6.13 17.72 18.01; N136 4.75 17.55 17.58; C137 4.28 18.66 16.76; H138 6.45 16.86 18.60; H139 6.24 18.62 18.63; H140 6.81 17.82 17.15; H141 4.88 18.77 15.85; H142 3.24 18.49 16.46; H143 4.32 19.60 17.32", "the saddle": "H109 2.58 11.82 16.50; Zn112 1.59 12.96 14.67; O113 2.57 12.76 16.27; H114 4.52 13.27 15.65; Si115 3.68 14.45 17.55; H116 2.37 14.93 17.10; C117 4.44 15.22 15.04; N118 4.78 14.18 16.06; C119 6.24 14.18 16.33; H120 4.72 16.20 15.43; H121 3.37 15.20 14.85; H122 4.99 15.02 14.12; H123 6.47 13.44 17.10; H124 6.54 15.17 16.68; H125 6.77 13.94 15.41; C126 4.39 11.84 18.34; N127 4.10 13.22 18.67; C128 3.80 13.39 20.08; H129 4.72 11.73 17.31; H130 3.53 11.18 18.50; H131 5.20 11.47 18.99; H132 2.94 12.77 20.39; H133 3.55 14.44 20.30; H134 4.66 13.11 20.70; C135 5.46 16.03 19.08; N136 4.28 15.90 18.25; C137 3.64 17.18 18.01; H138 5.92 15.05 19.24; H139 5.22 16.46 20.06; H140 6.21 16.69 18.62; H141 4.29 17.87 17.47; H142 2.73 17.05 17.43; H143 3.36 17.67 18.96", "the path's end": "H109 2.77 11.71 16.24; Zn112 1.57 12.96 14.60; O113 2.59 12.65 16.19; H114 4.69 13.09 15.49; Si115 3.51 13.84 17.46; H116 2.32 14.65 17.11; C117 4.54 15.11 15.21; N118 4.83 13.92 16.07; C119 6.24 13.94 16.50; H120 4.68 16.01 15.81; H121 3.51 15.07 14.86; H122 5.22 15.12 14.36; H123 6.43 13.09 17.16; H124 6.44 14.86 17.03; H125 6.88 13.87 15.62; C126 4.24 11.16 17.93; N127 3.93 12.48 18.44; C128 3.57 12.43 19.85; H129 4.69 11.21 16.93; H130 3.37 10.49 17.89; H131 4.98 10.67 18.58; H132 2.73 11.74 20.03; H133 3.28 13.42 20.20; H134 4.41 12.08 20.46; C135 5.26 15.02 19.41; N136 4.14 15.11 18.50; C137 3.55 16.44 18.55; H138 5.71 14.03 19.37; H139 4.96 15.21 20.45; H140 6.05 15.76 19.17; H141 4.26 17.21 18.23; H142 2.68 16.50 17.90; H143 3.23 16.69 19.58"}, "notes_on_the_results": {"doubts": ["The search met a form of the surface 0.35 eV below the one that it began from, and energies count from the lower. A state that doesn't share that form may be too high by about as much.", "By the adsorbed complex, H109–O113 parted too. The equation doesn't show that, and the energies include it.", "At the path's end what is to leave is still bonded to an overfull atom (Si115–N118). No sound way on from there was found, so a higher saddle may follow.", "In the adsorbed complex, from which the barrier counts, the gas is bonded to Zn112 and not to the reacting site. It binds there by 1.07 eV in r²SCAN+rVV10, so much of that value may be its release, and not the reaction's own barrier."]}, "run_times": ["search for the lowest product with the learned potential PET-MAD and D3(BJ), 3 runs (119 to 143 atoms): 494 to 933 s each on 16 vCPUs (AMD EPYC).", "first guesses at the step's saddles with the learned potential PET-MAD and D3(BJ), 3 runs (119 to 143 atoms): 381 to 680 s each on 16 vCPUs (AMD EPYC).", "relaxations with a learned potential, and not DFT, 4 runs (114 to 143 atoms): 31 to 53 s each on one shared H100.", "checks of the proposed structures with the learned potential PET-MAD and D3(BJ), 4 runs (119 to 143 atoms): 53 to 436 s each on 8 vCPUs (AMD EPYC).", "search for the step's paths with the learned potential PET-MAD and D3(BJ) (143 atoms): 10,171 s on 16 vCPUs (AMD EPYC).", "searches for saddles and their ends with a learned potential, and not DFT, 3 runs (143 atoms): 39 to 576 s each on one shared H100.", "single points of a molecule or a capped cluster in HSE06-D3(BJ), ωB97M-V, r²SCAN+rVV10, in a triple-zeta basis, in PySCF, 3 runs (10 to 29 atoms): 25 to 279 s each on 8 vCPUs (AMD EPYC, Intel Xeon).", "single points of a molecule or a capped cluster in HSE06-D3(BJ), ωB97M-V, r²SCAN+rVV10, in a triple-zeta basis, in PySCF, 4 runs (36 to 46 atoms): 363 to 812 s each on 16 vCPUs (AMD EPYC, Intel Xeon)."]}